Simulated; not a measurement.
{"formula": "Ca2Rh2Sb", "space_group": "C2/c", "property": "electric field gradients and quadrupole couplings", "method": {"name": "r²SCAN", "program": "dft", "known_error": "In our tests on 74 crystals, 83 quadrupole couplings of various elements lay typically 10% from the measured ones, and within 25% four times in five, though small ones can be far off."}, "notes": ["The gradients are for atoms at rest. Vzz is the tensor's principal value of largest size. A coupling is the size of eQVzz/h, for the isotope's tabulated quadrupole moment Q (Stone, IAEA, INDC(NDS)-0833, 2021).", "Spin–orbit coupling is left out, which can move the gradients at and beside Sb. In our tests it moved some heavy elements' by next to nothing, and Bi's in Bi₂Se₃ by over half."], "caution": "Some of these results are doubtful; see the notes after them.", "values": {"sites": {"Ca": {"Vzz_1e21_V_per_m2": 2.9, "asymmetry": 0.93, "isotope": "43Ca", "quadrupole_coupling_size_MHz": 2.86, "highest_NQR_line_MHz": 0.557}, "Rh": {"Vzz_1e21_V_per_m2": -8.38, "asymmetry": 0.49}, "Sb": {"Vzz_1e21_V_per_m2": -6.72, "asymmetry": 0.55, "Vzz_axis": "at 21° to its shortest bond (to Rh)", "isotope": "121Sb", "quadrupole_coupling_size_MHz": 88.2, "highest_NQR_line_MHz": 25.1}}}, "structure": {"cell": {"a": 9.945, "b": 5.697, "c": 7.935, "beta": 102.92}, "sites": [["Ca", "8f", 0.1478, 0.1426, 0.148], ["Rh", "8f", 0.1341, 0.3611, 0.5007], ["Sb", "4e", 0, 0.6284, 0.25]], "relaxed_in": "r²SCAN", "starting_structure": "a calculated one from the Open Quantum Materials Database"}, "ground_state": {"method": "r²SCAN", "program": "dft", "energy_above_hull_meV_per_atom": 48, "magnetic_order": "none"}, "notes_on_the_results": {"notes": ["By Löwdin's projections, Sb's p orbital along the axis of Vzz holds 1.16 electrons, and the two across it 1.20 each on average. These counts move charge from anions to cations, so they compare only between sites with like neighbours, and to about 0.03 electron. In our tests an imbalance of under 0.2 electron followed the gradient poorly.", "At Ca and Rh, a coarser mesh of k-points may change the gradient by up to a quarter, or by 0.04 × 10²¹ V/m² where it is small.", "Where the asymmetry is near 1, Vzz's sign and axis say little."]}, "run_times": {"this_property": ["r²SCAN single point with electric field gradients, 2 runs (10 atoms): 20 s (847 k-points) and 38 s (1,920 k-points) on 16 vCPUs (AMD EPYC).", "r²SCAN single point (10 atoms, 400 k-points): 19 s on 16 vCPUs (AMD EPYC).", "Together these used 21 vCPU-minutes."]}}